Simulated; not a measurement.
{"formula": "SrZnGa2", "space_group": "Pnma", "property": "electric field gradients and quadrupole couplings", "method": {"name": "r²SCAN", "program": "dft", "known_error": "In our tests on 74 crystals, 83 quadrupole couplings of various elements lay typically 10% from the measured ones, and within 25% four times in five, though small ones can be far off."}, "notes": ["The gradients are for atoms at rest. Vzz is the tensor's principal value of largest size. A coupling is the size of eQVzz/h, for the isotope's tabulated quadrupole moment Q (Stone, IAEA, INDC(NDS)-0833, 2021). A site's number counts its element's sites in the structure's order."], "caution": "Some of these results are doubtful; see the notes after them.", "values": {"sites": {"Sr1": {"Vzz_1e21_V_per_m2": 1.54, "asymmetry": 0.14, "isotope": "87Sr", "quadrupole_coupling_size_MHz": 11.4, "highest_NQR_line_MHz": 1.89}, "Sr2": {"Vzz_1e21_V_per_m2": -1.29, "asymmetry": 0.3, "isotope": "87Sr", "quadrupole_coupling_size_MHz": 9.52, "highest_NQR_line_MHz": 1.57}, "Zn1": {"Vzz_1e21_V_per_m2": -1.77, "asymmetry": 0.12, "isotope": "67Zn", "quadrupole_coupling_size_MHz": 5.23, "highest_NQR_line_MHz": 1.57}, "Zn2": {"Vzz_1e21_V_per_m2": 1.82, "asymmetry": 0.6, "isotope": "67Zn", "quadrupole_coupling_size_MHz": 5.37, "highest_NQR_line_MHz": 1.52}, "Ga1": {"Vzz_1e21_V_per_m2": -5.44, "asymmetry": 0.98, "isotope": "69Ga", "quadrupole_coupling_size_MHz": 22.5, "highest_NQR_line_MHz": 12.9}, "Ga2": {"Vzz_1e21_V_per_m2": -4.53, "asymmetry": 0.34, "Vzz_axis": "at 24° to its shortest bond (to Ga)", "isotope": "69Ga", "quadrupole_coupling_size_MHz": 18.7, "highest_NQR_line_MHz": 9.54}, "Ga3": {"Vzz_1e21_V_per_m2": -3.74, "asymmetry": 0.32, "Vzz_axis": "towards a neighbouring Ga", "isotope": "69Ga", "quadrupole_coupling_size_MHz": 15.5, "highest_NQR_line_MHz": 7.86}, "Ga4": {"Vzz_1e21_V_per_m2": -2.24, "asymmetry": 0.73, "Vzz_axis": "along a (towards a neighbouring Zn)", "isotope": "69Ga", "quadrupole_coupling_size_MHz": 9.28, "highest_NQR_line_MHz": 5.03}}}, "structure": {"cell": {"a": 14.776, "b": 4.298, "c": 11.248}, "sites": [["Sr", "4c", 0.0516, 0.25, 0.2434], ["Sr", "4c", 0.2965, 0.25, 0.0185], ["Zn", "4c", 0.05, 0.25, 0.9493], ["Zn", "4c", 0.3012, 0.25, 0.316], ["Ga", "4c", 0.0211, 0.25, 0.5448], ["Ga", "4c", 0.1129, 0.25, 0.736], ["Ga", "4c", 0.2828, 0.25, 0.728], ["Ga", "4c", 0.3726, 0.25, 0.5296]], "relaxed_in": "r²SCAN", "starting_structure": "a calculated one from the Alexandria database"}, "ground_state": {"method": "r²SCAN", "program": "dft", "energy_above_hull_meV_per_atom": 45, "magnetic_order": "none"}, "notes_on_the_results": {"notes": ["At Ga2, a coarser mesh of k-points changes the gradient by 6%.", "At Ga3, a coarser mesh of k-points changes the gradient by 7%.", "At Ga4, a coarser mesh of k-points changes the gradient by 11%.", "By Löwdin's projections, Ga1's p orbital along the axis of Vzz holds 0.79 electrons, and the two across it 0.74 each on average; Ga2's p orbital along the axis of Vzz holds 0.91 electrons, and the two across it 0.86 each on average; Ga3's p orbital along the axis of Vzz holds 0.78 electrons, and the two across it 0.83 each on average. These counts move charge from anions to cations, so they compare only between sites with like neighbours, and to about 0.03 electron. In our tests an imbalance of under 0.2 electron followed the gradient poorly.", "At Sr1, Sr2, Zn1 and Zn2, a coarser mesh of k-points may change the gradient by up to a quarter, or by 0.04 × 10²¹ V/m² where it is small.", "Where the asymmetry is near 1, Vzz's sign and axis say little."]}, "run_times": {"this_property": ["r²SCAN single point with electric field gradients, 2 runs (32 atoms): 63 s (84 k-points) and 64 s (144 k-points) on 16 vCPUs (Intel Xeon).", "r²SCAN single point (32 atoms, 144 k-points): 1.8 min on 16 vCPUs (Intel Xeon).", "Together these used 62 vCPU-minutes."]}}